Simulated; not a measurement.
{"material": "AgSbO₃/LaAl₀.₇₅Sc₀.₂₅O₃ on LaAl₀.₇₅Sc₀.₂₅O₃(001)", "family": "junctions of perovskite oxides", "design": {"substrate": "LaAl0.75Sc0.25O3", "face": "001", "first": "AgSbO3", "second": "LaAl0.75Sc0.25O3"}, "junction": "AgSbO₃/LaAl₀.₇₅Sc₀.₂₅O₃ on LaAl₀.₇₅Sc₀.₂₅O₃(001)", "structure": "perovskite", "substrate": "LaAl₀.₇₅Sc₀.₂₅O₃", "face": "(001)", "method": {"program": "dft", "version": "0.2.0 for most permittivities and relaxations of superlattices", "settings": "PAW at 520 eV. Each layer is relaxed in r²SCAN as a strained bulk crystal. Its band edges are those of a dielectric-dependent hybrid, which is PBE0 with its share of exact exchange set once to the inverse of the layer's electronic permittivity in r²SCAN. r²SCAN adds the shifts from a finer k-mesh and from spin–orbit coupling. The potentials at the atoms of an r²SCAN superlattice line up the two layers, whose middles are held while the interfaces relax, and the barriers are the mean of its two interfaces'."}, "check_against_measurements": {"summary": "The barrier for holes was compared with five measured junctions (Schafranek et al., 2011; Treske et al., 2015; Baniecki et al., 2017; Kim et al., 2019; Hoffmann et al., 2026), which are too few for a verdict. Two of the five are photoemission values that their authors think 0.3 and 0.4 eV too small, and two more junctions were left out since laboratories disagree. Its mean error was 0.58 eV in a value, more than the measured values' mean size of 0.34 eV, and 0.43 eV in a change between two junctions, which beats predicting no change (0.73 eV) only through one of the five. Two barriers calculated as 1.1 eV were measured as 0.16 and 0.30 eV, and one calculated as −0.54 eV as 0.15 eV. HSE06, which hadn't been chosen beforehand, did better on the same five, with 0.37 eV in a value and 0.16 eV in a change. The barrier for electrons did worse than predicting no change, with a mean error of 1.2 eV on six junctions, whose values were derived from valence offsets and gaps, or from tunnelling fits that their authors call underestimates (Kim et al., 2017 and 2019; Cho et al., 2021). Alloys and the gaps are unchecked.", "properties": {"barrier for holes": {"bar": "missed, with too few cases, an error in a change of 0.43 eV, against a bar of 0.35 and 0.73 for predicting no change, and an error in a value of 0.58 eV, against a bar of 0.17", "least_change_taken_as_resolved": "0.75 eV"}}, "failed": {"barrier for electrons": "an error in a change of 0.83 eV, against a bar of 0.13 and 0.27 for predicting no change"}}, "warnings": "An alloy is one small ordered cell, the interfaces are undoped, and the atoms don't vibrate. Whether a layer could be grown, or would relax its strain, separate or take another structure, is untested. Each bulk layer keeps a centre of inversion, so a ferroelectric is calculated unpolarised. The superlattice's free planes can polarise. In five junctions with a titanate, barring their moves in the plane changed the r²SCAN line-up by up to 0.05 eV. Relaxed in the DFT code's r²SCAN, eleven alloys' lattice constants lay from 0.1% below to 0.8% above the interpolated ones, so an alloy's strains can be out by that much. Two B cations in equal amounts are in rock-salt order, whose gap may be far from a random alloy's. The layers share an AO plane at one interface and a BO₂ plane at the other, and the barriers are the mean of the two. Those planes leave no charge even where the cations' valences differ, so any electron gas is left out.", "definitions": "The barrier for electrons is the second layer's conduction edge less the first's, and that for holes is the first's valence edge less the second's. Of the four methods, the last is the result, and the only one that the check against measurements speaks of. The substrate only sets the lattice in the plane. Strain is positive under tension, against a lattice that in an alloy is interpolated linearly between calculated ones.", "barriers_from_the_first_layer_into_the_second_eV": {"r²SCAN": {"electrons": 3.777, "holes": 0.472}, "HSE06": {"electrons": 4.036, "holes": 0.284}, "dielectric-dependent hybrid": {"electrons": 4.134, "holes": 0.642}, "that hybrid with spin–orbit coupling": {"electrons": 4.13, "holes": 0.696}}, "calculated_alignment": "straddling (type I)", "layers": [{"material": "AgSbO₃", "is_an_ordered_model_of_an_alloy": false, "strains_along_the_cell_vectors_in_the_plane_percent": [-1.2, -1.2], "principal_strains_in_the_plane_percent": [-1.2, -1.2], "strain_along_the_growth_percent": 0.97, "mean_bonds_A": {"Sb–O": 1.99}, "mean_B_O_B_angles_degrees": {"in the plane": 153.3, "across the plane": 158.6}, "electronic_permittivity_r2scan": 5.79, "share_of_exact_exchange": 0.173, "orbitals_of_the_edges_r2scan": {"valence": {"O 2s": 0.007, "O 2p": 0.345, "Ag 4d": 0.639}, "conduction": {"O 2s": 0.187, "O 2p": 0.342, "Sb 5s": 0.227, "Ag 5s": 0.158, "Ag 4d": 0.083}}, "gap_eV": {"r²SCAN": 0.239, "HSE06": 1.122, "dielectric-dependent hybrid": 1.174, "that hybrid with spin–orbit coupling": 1.108}, "structure_before_relaxing_A": {"symbols": ["O", "O", "O", "O", "O", "O", "O", "O", "O", "O", "O", "O", "Sb", "Sb", "Sb", "Sb", "Ag", "Ag", "Ag", "Ag"], "cell": [[5.455, 0.0, 0.0], [0.0, 5.455, 0.0], [0.0, 0.0, 7.864545]], "positions": [[1.227375, 1.500125, -0.19661], [3.954875, 1.227375, 0.19661], [1.500125, 4.227625, -0.19661], [4.227625, 3.954875, 0.19661], [0.272754, 0.0, 1.966136], [2.454746, 2.7275, 1.966136], [1.500125, 1.227375, 4.128883], [4.227625, 1.500125, 3.735662], [1.227375, 3.954875, 4.128883], [3.954875, 4.227625, 3.735662], [-0.272754, 0.0, 5.898409], [3.000254, 2.7275, 5.898409], [0.0, 0.0, 0.0], [2.7275, 2.7275, 0.0], [0.0, 0.0, 3.932272], [2.7275, 2.7275, 3.932272], [2.7275, 0.0, 1.966136], [0.0, 2.7275, 1.966136], [2.7275, 0.0, 5.898409], [0.0, 2.7275, 5.898409]]}, "structure_after_relaxing_A": {"symbols": ["O", "O", "O", "O", "O", "O", "O", "O", "O", "O", "O", "O", "Sb", "Sb", "Sb", "Sb", "Ag", "Ag", "Ag", "Ag"], "cell": [[5.455, 0.0, 0.0], [0.0, 5.455, 0.0], [0.0, 0.037717, 7.883614]], "positions": [[1.098955, 1.66633, 7.620159], [3.826455, 1.098886, 0.263455], [1.628545, 4.39383, 7.620159], [4.356045, 3.826386, 0.263455], [0.372029, 0.009429, 1.970904], [2.355471, 2.736929, 1.970904], [1.628545, 1.117745, 4.205263], [4.356045, 1.647472, 3.678352], [1.098955, 3.845245, 4.205263], [3.826455, 4.374972, 3.678352], [5.082971, 0.028287, 5.912711], [3.099529, 2.755787, 5.912711], [0.0, -0.0, -0.0], [2.7275, 2.7275, -0.0], [0.0, 0.018858, 3.941807], [2.7275, 2.746358, 3.941807], [2.716505, 0.009429, 1.970904], [0.010995, 2.736929, 1.970904], [2.738495, 0.028287, 5.912711], [-0.010995, 2.755787, 5.912711]]}}, {"material": "LaAl₀.₇₅Sc₀.₂₅O₃", "is_an_ordered_model_of_an_alloy": true, "strains_along_the_cell_vectors_in_the_plane_percent": [0.0, 0.0], "principal_strains_in_the_plane_percent": [0.0, 0.0], "strain_along_the_growth_percent": 0.28, "mean_bonds_A": {"Al–O": 1.918, "Sc–O": 2.054}, "mean_B_O_B_angles_degrees": {"in the plane": 162.6, "across the plane": 165.8}, "electronic_permittivity_r2scan": 4.49, "share_of_exact_exchange": 0.223, "orbitals_of_the_edges_r2scan": {"valence": {"O 2p": 0.975, "La 5p": 0.013, "La 4f": 0.007}, "conduction": {"O 2s": 0.048, "O 2p": 0.045, "Sc 3d": 0.005, "La 5d": 0.798, "La 4f": 0.103}}, "gap_eV": {"r²SCAN": 4.489, "HSE06": 5.442, "dielectric-dependent hybrid": 5.95, "that hybrid with spin–orbit coupling": 5.934}, "structure_before_relaxing_A": {"symbols": ["O", "O", "O", "O", "O", "O", "O", "O", "O", "O", "O", "O", "Al", "Al", "Al", "Sc", "La", "La", "La", "La"], "cell": [[5.455, 0.0, 0.0], [0.0, 5.455, 0.0], [0.0, 0.0, 7.715]], "positions": [[1.227375, 1.500125, -0.192863], [3.954875, 1.227375, 0.192863], [1.500125, 4.227625, -0.192863], [4.227625, 3.954875, 0.192863], [0.272766, 0.0, 1.92875], [2.454734, 2.7275, 1.92875], [1.227375, 1.500125, 4.050363], [3.954875, 1.227375, 3.664637], [1.500125, 4.227625, 4.050363], [4.227625, 3.954875, 3.664637], [-0.272766, 0.0, 5.78625], [3.000266, 2.7275, 5.78625], [0.0, 0.0, 0.0], [2.7275, 2.7275, 0.0], [0.0, 0.0, 3.8575], [2.7275, 2.7275, 3.8575], [2.7275, 0.0, 1.92875], [0.0, 2.7275, 1.92875], [2.7275, 0.0, 5.78625], [0.0, 2.7275, 5.78625]]}, "structure_after_relaxing_A": {"symbols": ["O", "O", "O", "O", "O", "O", "O", "O", "O", "O", "O", "O", "Al", "Al", "Al", "Sc", "La", "La", "La", "La"], "cell": [[5.455, 0.0, 0.0], [0.0, 5.455, 0.0], [-0.006504, 0.053636, 7.736385]], "positions": [[1.435989, 1.328156, 7.519598], [4.182987, 1.446233, 0.086456], [1.265509, 4.062403, 7.64993], [4.012507, 4.18048, 0.216788], [0.221781, 0.119049, 1.905004], [2.511559, 2.645887, 1.833082], [1.045246, 1.580172, 4.073898], [3.896741, 1.071463, 3.769701], [1.551755, 4.437173, 3.966685], [4.403251, 3.928464, 3.662487], [5.226715, -0.065413, 5.831381], [2.936937, 2.862749, 5.903304], [-0.0, -0.0, -0.0], [2.7275, 2.7275, 0.0], [-0.003252, 0.026818, 3.868193], [2.724248, 2.754318, 3.868193], [2.721684, 0.005462, 1.889755], [0.008209, 2.706698, 1.873602], [2.726812, 0.048174, 5.846631], [-0.014712, 2.801938, 5.862783]]}}], "superlattice": {"thicknesses_A": {"AgSbO₃": 21.7, "LaAl₀.₇₅Sc₀.₂₅O₃": 25.1}, "atoms_held": [1, 3, 6, 8, 11, 14, 17, 20, 23, 26, 29, 31, 34, 36, 39, 42, 45, 48, 51, 53, 56, 59, 63, 66, 70, 73, 76, 79, 82, 85, 89, 92, 95, 98, 102, 105, 108, 111, 115, 118], "structure_before_relaxing_A": {"symbols": ["O", "O", "O", "O", "O", "O", "O", "O", "O", "O", "O", "O", "O", "O", "O", "O", "O", "O", "O", "O", "O", "O", "O", "O", "O", "O", "O", "O", "O", "O", "O", "O", "O", "Sb", "Sb", "Sb", "Sb", "Sb", "Sb", "Sb", "Sb", "Sb", "Sb", "Sb", "Ag", "Ag", "Ag", "Ag", "Ag", "Ag", "Ag", "Ag", "Ag", "Ag", "Ag", "O", "O", "O", "O", "O", "O", "O", "O", "O", "O", "O", "O", "O", "O", "O", "O", "O", "O", "O", "O", "O", "O", "O", "O", "O", "O", "O", "O", "O", "O", "O", "O", "O", "O", "O", "O", "O", "O", "O", "Al", "Al", "Al", "Al", "Al", "Al", "Al", "Al", "Al", "Al", "Sc", "Sc", "Sc", "La", "La", "La", "La", "La", "La", "La", "La", "La", "La", "La", "La", "La"], "cell": [[5.455, 0.0, 0.0], [0.0, 5.455, 0.0], [-0.021138, 0.278039, 46.82319]], "positions": [[1.077817, 1.906652, 46.559734], [1.098955, 1.66633, 7.620159], [1.098955, 1.704047, 15.503773], [3.826455, 1.136603, 8.147069], [3.826455, 1.17432, 16.030683], [1.607407, 4.634152, 46.559734], [1.628545, 4.39383, 7.620159], [1.628545, 4.431547, 15.503773], [4.356045, 3.864103, 8.147069], [4.356045, 3.90182, 16.030683], [0.372029, 5.464429, 1.970904], [0.372029, 5.502146, 9.854518], [0.372029, 5.539863, 17.738132], [2.355471, 2.736929, 1.970904], [2.355471, 2.774646, 9.854518], [2.355471, 2.812363, 17.738132], [1.628545, 1.117745, 4.205263], [1.628545, 1.155462, 12.088877], [1.628545, 1.193179, 19.972491], [4.356045, 1.647472, 3.678352], [4.356045, 1.685189, 11.561966], [4.356045, 1.722906, 19.44558], [1.098955, 3.845245, 4.205263], [1.098955, 3.882962, 12.088877], [1.098955, 3.920679, 19.972491], [3.826455, 4.374972, 3.678352], [3.826455, 4.412689, 11.561966], [3.826455, 4.450406, 19.44558], [5.082971, 5.483287, 5.912711], [5.082971, 5.521004, 13.796325], [3.099529, 2.755787, 5.912711], [3.099529, 2.793504, 13.796325], [3.099529, 2.831221, 21.679939], [0.0, 0.0, -0.0], [0.0, 5.492717, 7.883614], [0.0, 5.530434, 15.767228], [2.7275, 2.765217, 7.883614], [2.7275, 2.802934, 15.767228], [0.0, 5.473858, 3.941807], [0.0, 5.511575, 11.825421], [0.0, 5.549292, 19.709035], [2.7275, 2.746358, 3.941807], [2.7275, 2.784075, 11.825421], [2.7275, 2.821792, 19.709035], [2.716505, 5.464429, 1.970904], [2.716505, 5.502146, 9.854518], [2.716505, 5.539863, 17.738132], [0.010995, 2.736929, 1.970904], [0.010995, 2.774646, 9.854518], [0.010995, 2.812363, 17.738132], [2.738495, 5.483287, 5.912711], [2.738495, 5.521004, 13.796325], [5.444005, 2.755787, 5.912711], [5.444005, 2.793504, 13.796325], [5.444005, 2.831221, 21.679939], [1.440867, 1.391651, 23.397247], [1.434363, 1.445287, 31.133632], [1.427859, 1.498923, 38.870017], [4.181361, 1.563364, 23.70049], [4.174857, 1.617, 31.436875], [4.168353, 1.670636, 39.17326], [4.182987, 1.446233, 0.086456], [1.270387, 4.125898, 23.527579], [1.263883, 4.179534, 31.263964], [1.257379, 4.23317, 39.000349], [4.010881, 4.297611, 23.830822], [4.004377, 4.351247, 31.567207], [3.997873, 4.404883, 39.303592], [4.012507, 4.18048, 0.216788], [0.220155, 0.23618, 25.519038], [0.213651, 0.289816, 33.255423], [0.207147, 0.343452, 40.991808], [2.509933, 2.763018, 25.447116], [2.503429, 2.816654, 33.183501], [2.496925, 2.87029, 40.919886], [1.04362, 1.697303, 27.687932], [1.037116, 1.750939, 35.424317], [1.030612, 1.804575, 43.160702], [3.895115, 1.188594, 27.383735], [3.888611, 1.24223, 35.12012], [3.882107, 1.295866, 42.856505], [1.550129, 4.554304, 27.580719], [1.543625, 4.60794, 35.317104], [1.537121, 4.661576, 43.053489], [4.401625, 4.045595, 27.276521], [4.395121, 4.099231, 35.012906], [4.388617, 4.152867, 42.749291], [5.231593, 5.453082, 21.70903], [5.225089, 5.506718, 29.445415], [5.218585, 5.560354, 37.1818], [5.212081, 5.61399, 44.918185], [2.935311, 2.97988, 29.517338], [2.928807, 3.033516, 37.253723], [2.922303, 3.087152, 44.990108], [-0.001626, 5.572131, 23.614034], [-0.00813, 5.625767, 31.350419], [-0.014634, 5.679403, 39.086804], [2.725874, 2.844631, 23.614034], [2.71937, 2.898267, 31.350419], [2.712866, 2.951903, 39.086804], [2.7275, 2.7275, -0.0], [-0.004878, 5.598949, 27.482227], [-0.011382, 5.652585, 35.218612], [-0.017886, 5.706221, 42.954997], [2.722622, 2.871449, 27.482227], [2.716118, 2.925085, 35.218612], [2.709614, 2.978721, 42.954997], [2.720058, 5.577593, 25.503789], [2.713554, 5.631229, 33.240174], [2.70705, 5.684865, 40.976559], [0.006583, 2.823829, 25.487636], [7.9e-05, 2.877465, 33.224021], [-0.006425, 2.931101, 40.960406], [2.73169, 5.566669, 21.72428], [2.725186, 5.620305, 29.460665], [2.718682, 5.673941, 37.19705], [2.712178, 0.272577, 44.933435], [5.438662, 2.919069, 29.476817], [5.432158, 2.972705, 37.213202], [5.425654, 3.026341, 44.949587]]}, "structure_after_relaxing_A": {"symbols": ["O", "O", "O", "O", "O", "O", "O", "O", "O", "O", "O", "O", "O", "O", "O", "O", "O", "O", "O", "O", "O", "O", "O", "O", "O", "O", "O", "O", "O", "O", "O", "O", "O", "Sb", "Sb", "Sb", "Sb", "Sb", "Sb", "Sb", "Sb", "Sb", "Sb", "Sb", "Ag", "Ag", "Ag", "Ag", "Ag", "Ag", "Ag", "Ag", "Ag", "Ag", "Ag", "O", "O", "O", "O", "O", "O", "O", "O", "O", "O", "O", "O", "O", "O", "O", "O", "O", "O", "O", "O", "O", "O", "O", "O", "O", "O", "O", "O", "O", "O", "O", "O", "O", "O", "O", "O", "O", "O", "O", "Al", "Al", "Al", "Al", "Al", "Al", "Al", "Al", "Al", "Al", "Sc", "Sc", "Sc", "La", "La", "La", "La", "La", "La", "La", "La", "La", "La", "La", "La", "La"], "cell": [[5.455, 0.0, 0.0], [0.0, 5.455, 0.0], [-0.021138, 0.278039, 46.82319]], "positions": [[1.410688, 1.609831, 46.541623], [1.098955, 1.66633, 7.620159], [1.090688, 1.718488, 15.543064], [3.826455, 1.136603, 8.147069], [3.825403, 1.184183, 16.051529], [1.29979, 4.310853, 46.56845], [1.628545, 4.39383, 7.620159], [1.62819, 4.441204, 15.49448], [4.356045, 3.864103, 8.147069], [4.360014, 3.904672, 16.009506], [0.423364, 5.405325, 2.038088], [0.372029, 5.502146, 9.854518], [0.352202, 5.478286, 17.742148], [2.390814, 2.655741, 1.972972], [2.355471, 2.774646, 9.854518], [2.372027, 2.904813, 17.740757], [1.619526, 1.129087, 4.245024], [1.628545, 1.155462, 12.088877], [1.676596, 1.185264, 19.898918], [4.365559, 1.634799, 3.661715], [4.356045, 1.685189, 11.561966], [4.375121, 1.760889, 19.407468], [1.111343, 3.856248, 4.23102], [1.098955, 3.882962, 12.088877], [1.154853, 3.990441, 20.072238], [3.848183, 4.368964, 3.646564], [3.826455, 4.412689, 11.561966], [3.776597, 4.534799, 19.598202], [5.065046, 5.478103, 5.932782], [5.082971, 5.521004, 13.796325], [3.107855, 2.76387, 5.906298], [3.099529, 2.793504, 13.796325], [3.007268, 2.80815, 21.649242], [0.009266, 0.011376, 0.139693], [0.0, 5.492717, 7.883614], [-0.003142, 5.535193, 15.76187], [2.7275, 2.765217, 7.883614], [2.729708, 2.81366, 15.760631], [0.006049, 5.47521, 3.987248], [0.0, 5.511575, 11.825421], [0.007162, 5.577087, 19.70468], [2.724828, 2.746853, 3.908418], [2.7275, 2.784075, 11.825421], [2.740135, 2.839297, 19.702047], [2.788388, 5.555884, 1.917651], [2.716505, 5.502146, 9.854518], [2.720759, 5.543337, 17.734603], [0.009978, 2.780719, 1.919515], [0.010995, 2.774646, 9.854518], [0.027223, 2.840814, 17.737651], [2.734635, 5.474144, 5.907448], [2.738495, 5.521004, 13.796325], [5.439099, 2.748212, 5.905866], [5.444005, 2.793504, 13.796325], [5.457071, 2.818554, 21.912318], [1.419771, 1.409082, 23.510873], [1.434363, 1.445287, 31.133632], [1.425126, 1.502845, 38.885195], [4.064999, 1.444754, 23.78092], [4.174857, 1.617, 31.436875], [4.164599, 1.668997, 39.187311], [4.178202, 1.488127, 0.077553], [1.36181, 4.208843, 23.496312], [1.263883, 4.179534, 31.263964], [1.258808, 4.237113, 38.997184], [4.04031, 4.254857, 23.767362], [4.004377, 4.351247, 31.567207], [3.999861, 4.405322, 39.30176], [3.981172, 4.187341, 0.132672], [0.201267, 0.160192, 25.528444], [0.213651, 0.289816, 33.255423], [0.208428, 0.322017, 40.983188], [2.51309, 2.847033, 25.447886], [2.503429, 2.816654, 33.183501], [2.495472, 2.894276, 40.924517], [1.042378, 1.682202, 27.649112], [1.037116, 1.750939, 35.424317], [1.029992, 1.802546, 43.126725], [3.890573, 1.172903, 27.381457], [3.888611, 1.24223, 35.12012], [3.895576, 1.311373, 42.825417], [1.546966, 4.541353, 27.627687], [1.543625, 4.60794, 35.317104], [1.5211, 4.661522, 43.068871], [4.411238, 4.018664, 27.292315], [4.395121, 4.099231, 35.012906], [4.379246, 4.173611, 42.772592], [5.214377, 5.67322, 21.644086], [5.220947, 5.516353, 29.449251], [5.218585, 5.560354, 37.1818], [5.202846, 5.684112, 44.91753], [2.936657, 2.964205, 29.518833], [2.928807, 3.033516, 37.253723], [2.925878, 3.033012, 45.012889], [0.001799, 5.573932, 23.642839], [-0.00813, 5.625767, 31.350419], [-0.014457, 5.678389, 39.078217], [2.718468, 2.813385, 23.601176], [2.71937, 2.898267, 31.350419], [2.710499, 2.957193, 39.086861], [2.720449, 2.747321, 0.148149], [-0.009154, 5.580926, 27.483842], [-0.011382, 5.652585, 35.218612], [-0.011908, 5.717441, 42.895685], [2.721647, 2.86128, 27.478733], [2.716118, 2.925085, 35.218612], [2.703279, 2.983474, 42.970484], [2.712147, 5.54307, 25.538893], [2.713554, 5.631229, 33.240174], [2.707468, 5.691571, 40.962826], [-0.000842, 2.813782, 25.424851], [7.9e-05, 2.877465, 33.224021], [-0.009805, 2.940494, 40.955107], [2.723058, 5.515963, 21.948086], [2.727851, 5.616419, 29.465545], [2.718682, 5.673941, 37.19705], [2.712938, 0.279917, 44.922291], [5.442958, 2.913515, 29.45076], [5.432158, 2.972705, 37.213202], [5.399872, 3.019924, 44.92758]]}}, "run_times": ["r²SCAN relaxation of a strained layer in the DFT code, 4 runs (20 atoms): 36 to 76 s each on 16 vCPUs (AMD EPYC, Intel Xeon).", "r²SCAN bands and permittivity of a strained layer in the DFT code, 2 runs (20 atoms): 66 to 76 s each on 16 vCPUs (AMD EPYC).", "r²SCAN, HSE06, dielectric-dependent hybrid and spin–orbit levels of a strained layer in the DFT code, 2 runs (20 atoms): 95 to 277 s each on 16 vCPUs (AMD EPYC, Intel Xeon).", "r²SCAN relaxation of the superlattice (120 atoms): 546 s on 16 vCPUs (Intel Xeon)."]}